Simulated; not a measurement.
{"subject": "Diffusion of one Ni adatom on Al(111) under 1.5% of biaxial tension", "series": ["Adatoms on Al(111) under 1.5% of biaxial tension, in which the adatom changes", "Ni adatoms on Al(111), under strain, in which the biaxial strain changes"], "substrate": "The cell has Al₆₄ and one adatom, in 11.45 × 11.45 Å at 60°, and is 22.4 Å high. It was cut from the fcc crystal (a = 3.990 Å in r²SCAN+rVV10), with close-packed rows along x, and its lowest 32 atoms are held. The clean slab was relaxed in each semilocal method, also from one random shake, which found nothing lower by over 0.02 eV. No other reconstruction was tried, whatever the real face does.", "method": {"r²SCAN+rVV10": "Plane-wave PAW in the DFT code, with a cutoff of 510 eV (the middle of a smooth one), 3 × 3 k-points centred on Γ, Gaussian smearing of 0.15 eV extrapolated to zero, and a dipole correction. Sites and saddles were run without spin, unless a test of each found a lower magnetic state. Each site and saddle is converged to 0.03 eV/Å on DFT's own forces, and each saddle's DFT curvature along its path is negative or nearly zero, unless a doubt says otherwise. Forces had an SCF tolerance of 1e-6 eV an atom, which is looser than the default. Each energy had the default, and the program's search for lower electronic states.", "PBEsol": "Converged in the same way at its own lattice constant (+0.6%), with a cutoff of 420 eV. r²SCAN+rVV10's points didn't give its barriers, so it had a search of its own, from those paths.", "RPBE": "Converged in the same way at its own lattice constant (+1.9%), with a cutoff of 420 eV. Its points began at r²SCAN+rVV10's, and it had no search of its own for other sites or paths.", "search": "The learned potential PET-OMat-S v1.0.0 and then PET-OMAD-S v1.0.0, corrected to this case's 25 r²SCAN+rVV10 points, proposed the structures. From 6 unlike places it found 3 sites and traced 4 paths between sites, and 6 exchanges with one surface atom, of which DFT followed the lowest if it came within about 0.6 eV of the hops. Every energy here is DFT's, but which sites a saddle joins, and the stability of each point in other directions, rest on that corrected potential.", "left_out": "The energies have no zero-point or thermal part, and no spin–orbit coupling. The cell is neutral, and the surface has no defects but those named."}, "known_errors": ["No measurement on a strained, capped, alloyed or partly covered metal was compared. Against 87 measured barriers on flat faces, mostly of metals, r²SCAN+rVV10's median error is 26% (0.08 eV), more often too high than too low, which misses our mark of 20%. Between cases that share an adatom or a substrate and differ by over 0.1 eV, it has the right order in 169 of 186 pairs, with a mean error of 47% of the mean difference. The measurements have errors too, and those of different laboratories sometimes differ severalfold. On the 67 that all three have, the median errors are 25% in r²SCAN+rVV10, 26% in PBEsol and 19% in RPBE.", "Against 26 measured adsorption energies of metal atoms, nearly all on metals, r²SCAN+rVV10's median error is 26% (0.53 eV; always guessing the measured median gives 15%), and it binds too strongly in 21. That misses our mark of 10%.", "A harder search from other starts, begun on another potential, was made for 24 random cases of this sort. It changed none of 31 barriers by over 0.03 eV, and 2 more had a value in only one of the searches. Rearranged structures are only met by chance, and it met one over 0.1 eV below the usual search's lowest in 1 of those cases. In one its lowest site was 1.6 eV (20%) higher.", "In 15 random cases on flat metals, two more layers with a finer k-mesh and more vacuum changed barriers by a mean of 0.01 eV (2% of their mean size) and at most 0.03 eV, and adsorption energies by a mean of 0.04 eV (1% or less of their mean size) and at most 0.14 eV. In 1 case the larger cell gave no barrier. In one more the two cells' lowest sites were unlike structures, 2.8 eV apart.", "In 11 random cases on flat metals, a wider cell changed barriers by a mean of 0.01 eV (3% of their mean size) and at most 0.07 eV, and adsorption energies by a mean of 0.04 eV (1% of their mean size) and at most 0.11 eV. In one more the two cells' lowest sites were unlike structures, 1.1 eV apart."], "meanings": "An adsorption energy is from the clean slab and the free atom, and is negative where the atom binds. A barrier for hopping is the highest saddle on the lowest route that was found from the adatom's lowest site to a copy of it, less that site's energy. A structure counts as rearranged, and not as a site, if an atom of the slab has left its place, or if the adatom lies over 2 Å below where it would touch the slab from above (by covalent radii). In an exchange the adatom takes a surface atom's place, and that atom becomes the adatom. Its barrier also counts from the lowest site.", "energies_eV": {"barrier for hopping, in the easiest direction": {"r²SCAN+rVV10": 0.092, "PBEsol": 0.128, "RPBE": 0.087}, "barrier for exchange with a surface atom": {"r²SCAN+rVV10": 0.09, "PBEsol": 0.046, "RPBE": 0.075}, "adsorption energy": {"r²SCAN+rVV10": -3.947, "PBEsol": -4.768, "RPBE": -3.746}, "energy after an exchange, from the adatom's lowest site": {"r²SCAN+rVV10": -1.21}}, "agreement_between_methods": ["The barrier for hopping spans 0.041 eV among these 3 methods, or 40% of their mean size.", "The adsorption energy spans 1.022 eV among these 3 methods, or 25% of their mean size.", "Of the easiest hop and exchange, exchange is lower in PBEsol, while the two lie within 0.02 eV in r²SCAN+rVV10 and RPBE.", "They agree on the sign of each energy that more than one of them gives."], "rates_per_second": {"about": "At 25, 100, 250 and 400 °C, for crossing one copy of that saddle from the site that its barrier counts from, by transition-state theory with no tunnelling or recrossing. Every method takes r²SCAN+rVV10's prefactors, which treat the adatom alone, on a held slab, as a quantum harmonic oscillator. The prefactors haven't been checked against measurements, and an error of 0.1 eV in a barrier changes a rate 49-fold at 25 °C and 5.6-fold at 400 °C.", "hopping, in the easiest direction": {"prefactor": "3.5e12, 3.4e12, 3.4e12, 3.4e12 (from vibrations of 3.0, 5.8 and 6.3 THz at the site, and 5.3 and 6.0 THz across the saddle)", "note": "The barrier is under 3 kT from 100 °C in r²SCAN+rVV10 and RPBE, and from 250 °C in PBEsol. The motion is then no longer by separate hops, and the rate is only a scale.", "r²SCAN+rVV10": "9.6e10, 2.0e11, 4.4e11, 7.0e11", "PBEsol": "2.4e10, 6.4e10, 2.0e11, 3.7e11", "RPBE": "1.2e11, 2.3e11, 5.0e11, 7.6e11", "fastest_over_slowest": "4.9, 3.6, 2.5, 2"}, "exchange with a surface atom": {"prefactor": "3.5e12, 3.4e12, 3.4e12, 3.4e12 (assumed to be that for hopping in the easiest direction, so these rates may be tenfold off or more)", "note": "The barrier is under 3 kT from 25 °C in PBEsol and RPBE, and from 100 °C in r²SCAN+rVV10. The motion is then no longer by separate hops, and the rate is only a scale.", "r²SCAN+rVV10": "1.0e11, 2.1e11, 4.6e11, 7.2e11", "PBEsol": "5.8e11, 8.2e11, 1.2e12, 1.5e12", "RPBE": "1.9e11, 3.3e11, 6.5e11, 9.3e11", "fastest_over_slowest": "5.5, 3.9, 2.7, 2.1"}}, "routes_in_r²SCAN+rVV10": {"barrier for hopping, in the easiest direction": "Routes of this height span the whole plane. On the corrected potential one of them has 4 moves, of 0.7, 0.7, 0.9 and 0.9 Å, and advances by (2.9, 0.0) Å.", "barrier for exchange with a surface atom": "On the corrected potential the Al atom that is pushed out ends 2.2 Å from where the adatom was."}, "sites_and_saddles_in_r²SCAN+rVV10": {"lowest site": {"place": "a bridge", "nearest_neighbours_A": "2 Al at 2.22, 1 Al at 2.45, 1 Al at 2.54", "height_over_the_clean_slab's_outermost_atom_A": 1.32, "most_displaced_atom_of_the_slab": "Al, by 0.36 Å", "adatom's_Bader_charge_e": -1.95, "adatom's_Hirshfeld_moment_muB": 0.0, "change_in_the_work_function_eV": 0.01, "atoms_around_the_adatom_A": "Ni 0.00 0.00 0.00; Al -1.75 0.11 -1.36; Al 1.75 0.10 -1.37; Al 0.00 -2.18 -1.12; Al 0.00 2.30 -1.09; Al 0.00 -0.70 -3.55; Al -2.94 -2.43 -1.33; Al 2.94 -2.43 -1.33; Al 2.93 2.63 -1.33; Al -2.93 2.63 -1.33"}, "saddle of the hop": {"energy_over_the_lowest_site_eV": 0.092, "place": "0.3 Å from an fcc hollow (above no atom of the second layer)", "nearest_neighbours_A": "2 Al at 2.25, 1 Al at 2.34", "height_over_the_clean_slab's_outermost_atom_A": 1.46, "most_displaced_atom_of_the_slab": "Al, by 0.19 Å", "adatom's_Bader_charge_e": -1.62, "adatom's_Hirshfeld_moment_muB": 0.0, "change_in_the_work_function_eV": -0.06, "adatom's_rough_share_of_the_motion_along_the_path": 0.51, "atoms_around_the_adatom_A": "Ni 0.00 0.00 0.00; Al 0.34 1.67 -1.47; Al -1.27 -1.13 -1.47; Al 1.67 -0.96 -1.32; Al -2.48 1.43 -1.36; Al 0.27 -3.51 -1.47; Al 3.18 1.52 -1.47; Al -1.15 0.66 -3.71; Al 1.70 0.67 -3.71; Al 0.28 -1.81 -3.71"}, "saddle of the exchange": {"energy_over_the_lowest_site_eV": 0.09, "nearest_neighbours_A": "1 Al at 2.17, 2 Al at 2.23, 1 Al at 2.46", "height_over_the_clean_slab's_outermost_atom_A": 0.53, "most_displaced_atom_of_the_slab": "Al, by 0.91 Å, with its neighbours 1 Ni at 2.17, 2 Al at 2.48 Å", "adatom's_Hirshfeld_moment_muB": 0.0, "change_in_the_work_function_eV": 0.09, "adatom's_rough_share_of_the_motion_along_the_path": 0.16, "atoms_around_the_adatom_A": "Ni 0.00 0.00 0.00; Al -0.01 -2.16 -0.18; Al 1.62 1.47 -0.42; Al -1.63 1.46 -0.42; Al -0.01 0.26 -2.44; Al 2.51 -1.16 -0.44; Al -2.54 -1.17 -0.44; Al 1.40 -2.19 -2.77; Al -1.42 -2.19 -2.77; Al -0.01 3.81 -0.56; Al 2.82 0.34 -2.80; Al -2.84 0.34 -2.80"}, "end of the exchange": {"energy_over_the_lowest_site_eV": -1.21, "nearest_neighbours_A": "1 Al at 2.33, 4 Al at 2.38, 3 Al at 2.64", "height_over_the_clean_slab's_outermost_atom_A": -0.48, "most_displaced_atom_of_the_slab": "Al, by 1.47 Å, with its neighbours 1 Ni at 2.33, 2 Al at 2.61 Å", "place": "in the place of the atom that it pushed out", "adatom's_Bader_charge_e": -3.38, "adatom's_Hirshfeld_moment_muB": 0.0, "change_in_the_work_function_eV": 0.0, "atoms_around_the_adatom_A": "Ni 0.00 0.00 0.00; Al 1.42 -0.82 1.65; Al -2.30 -0.34 0.47; Al -0.86 2.17 0.47; Al -0.82 -1.21 -1.87; Al 0.64 1.32 -1.87; Al 1.94 -1.12 -1.39; Al -0.52 -2.54 0.48; Al 1.95 1.72 0.48; Al -2.22 1.28 -1.81; Al 3.81 -0.48 0.64; Al 2.32 -3.06 0.64; Al 0.71 -3.66 -1.78; Al 3.52 1.21 -1.78; Al -0.78 0.45 -4.04"}, "other site 1": {"energy_over_the_lowest_site_eV": 0.044, "place": "an hcp hollow (above an atom of the second layer)", "nearest_neighbours_A": "3 Al at 2.26", "height_over_the_clean_slab's_outermost_atom_A": 1.4, "most_displaced_atom_of_the_slab": "Al, by 0.14 Å", "adatom's_Bader_charge_e": -1.68, "adatom's_Hirshfeld_moment_muB": 0.0, "change_in_the_work_function_eV": -0.03, "atoms_around_the_adatom_A": "Ni 0.00 0.00 0.00; Al 1.55 0.90 -1.38; Al -1.55 0.89 -1.38; Al 0.00 -1.79 -1.38; Al 2.87 -1.66 -1.38; Al 0.00 3.32 -1.38; Al -2.88 -1.66 -1.38; Al 0.00 0.00 -3.65"}, "other site 2": {"energy_over_the_lowest_site_eV": 0.076, "place": "an fcc hollow (above no atom of the second layer)", "nearest_neighbours_A": "3 Al at 2.28", "height_over_the_clean_slab's_outermost_atom_A": 1.51, "most_displaced_atom_of_the_slab": "Al, by 0.11 Å", "adatom's_Bader_charge_e": -1.6, "adatom's_Hirshfeld_moment_muB": 0.0, "change_in_the_work_function_eV": -0.08, "atoms_around_the_adatom_A": "Ni 0.00 0.00 0.00; Al -1.51 -0.87 -1.46; Al 1.51 -0.88 -1.46; Al 0.00 1.75 -1.46; Al -2.87 1.65 -1.50; Al 0.00 -3.31 -1.50; Al 2.87 1.65 -1.50; Al -1.43 0.82 -3.76; Al 1.43 0.82 -3.76; Al 0.00 -1.65 -3.76"}}, "in_the_other_searches": {"PBEsol": {"lowest site": {"place": "a bridge", "nearest_neighbours_A": "2 Al at 2.23, 1 Al at 2.43, 1 Al at 2.51", "size_of_the_adatom's_moment_muB": 0.0}, "saddle of the easiest hop": {"place": "0.2 Å from an fcc hollow (above no atom of the second layer)", "nearest_neighbours_A": "2 Al at 2.26, 1 Al at 2.32", "size_of_the_adatom's_moment_muB": 0.0}}}, "clean_surface": {"work_function_eV": {"r²SCAN+rVV10": 4.07, "PBEsol": 4.03, "RPBE": 3.89}}, "free_atom": {"moment_muB": {"r²SCAN+rVV10": 2.0, "PBEsol": 2.0, "RPBE": 2.0}}, "run_times": ["r²SCAN+rVV10 relaxation of a bulk metal in the DFT code (1 atoms): 7 s on 8 vCPUs (AMD EPYC).", "r²SCAN+rVV10 relaxation of a clean slab (64 atoms): 76 s on 16 vCPUs (AMD EPYC).", "search for sites and paths on the learned potential PET-OMat-S v1.0.0 (65 atoms): 222 s on 8 vCPUs (AMD EPYC).", "r²SCAN+rVV10 single points that steer the search in the DFT code, 6 runs (65 atoms): 9 to 13 s each on one H100.", "search for sites and paths on the learned potential PET-OMAD-S v1.0.0, corrected to the DFT points so far, 7 runs (65 atoms): 264 to 365 s each on 8 vCPUs (AMD EPYC).", "r²SCAN+rVV10 points that settle a minimum, and its search for lower states, in the DFT code, 4 runs (65 atoms): 22 to 34 s each on one H100.", "r²SCAN+rVV10 points that settle a saddle, and its search for lower states, in the DFT code, 4 runs (65 atoms): 26 to 34 s each on one H100.", "r²SCAN+rVV10 single point of a clean slab, with the search for lower states, in the DFT code (64 atoms): 18 s on one H100.", "r²SCAN+rVV10 states of a free atom in the DFT code (1 atoms): 150 s on 8 vCPUs (AMD EPYC).", "r²SCAN+rVV10 single points for the adatom's vibrations in the DFT code, 2 runs (65 atoms): 17 to 30 s each on one H100.", "PBEsol relaxation of a bulk metal in the DFT code (1 atoms): 5 s on 8 vCPUs (AMD EPYC).", "PBEsol relaxation of a clean slab, 2 runs (64 atoms): 25 to 54 s each on 16 vCPUs (AMD EPYC, Intel Xeon).", "PBEsol single point of a clean slab, with the search for lower states, in the DFT code (64 atoms): 54 s on 16 vCPUs (AMD EPYC).", "PBEsol states of a free atom in the DFT code (1 atoms): 58 s on 8 vCPUs (AMD EPYC).", "PBEsol points that settle a minimum, and its search for lower states, in the DFT code, 4 runs (65 atoms): 17 to 30 s each on one H100.", "PBEsol points that settle a saddle, and its search for lower states, in the DFT code, 4 runs (65 atoms): 22 to 38 s each on one H100.", "PBEsol single points that steer the search in the DFT code (65 atoms): 10 s on one H100.", "RPBE relaxation of a bulk metal in the DFT code (1 atoms): 6 s on 8 vCPUs (AMD EPYC).", "RPBE relaxation of a clean slab, 2 runs (64 atoms): 21 to 111 s each on 16 vCPUs (Intel Xeon).", "RPBE single point of a clean slab, with the search for lower states, in the DFT code (64 atoms): 103 s on 16 vCPUs (Intel Xeon).", "RPBE states of a free atom in the DFT code (1 atoms): 18 s on 8 vCPUs (AMD EPYC).", "RPBE points that settle a minimum, and its search for lower states, in the DFT code, 3 runs (65 atoms): 18 to 25 s each on one H100.", "RPBE points that settle a saddle, and its search for lower states, in the DFT code, 4 runs (65 atoms): 20 to 21 s each on one H100."]}